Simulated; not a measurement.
{"formula": "Fe10O11", "space_group": "P-1", "property": "effective masses", "method": {"name": "r²SCAN+U without spin–orbit coupling or phonons, as the bare bands' conductivity masses, averaged over each edge's carriers at 300 K", "program": "The DFT code and BoltzTraP2 26.3.1"}, "notes": ["A carrier's mass is the harmonic mean over directions.", "The distance to the next band is the least at one k-point, among the states within 0.1 eV of the edge.", "The moments are held in their order, which a real crystal may have lost at 300 K. Another order, even of nearly the same energy, can halve or double a heavy mass.", "Values are capped at 50 mₑ. A heavier mass is only rough, and the interpolation's noise can make it far too light.", "The calculated cell is nearly 22 copies of a smaller one. That folds the bands, so the next band can be the same one, brought from another wavevector.", "These masses can depend strongly on the U, and with the same U two codes differed by a quarter in one of our tests. Real carriers in such a crystal may hop as small polarons, which are left out.", "The remaining notes are on the crystal's structure and ground state.", "In our tests on oxides, the gap in r²SCAN with a U missed measured ones by 0.5 eV on average, and was about as often too wide as too narrow.", "r²SCAN+U can choose the wrong magnetic order, or give one to a crystal that really has none."], "caution": "Some of these results are doubtful; see the notes after them.", "structure": {"cell": {"a": 5.339, "b": 6.699, "c": 6.773, "alpha": 107.16, "beta": 99.28, "gamma": 104.33}, "sites": [["Fe", "2i", 0.0603, 0.6857, 0.9179], ["Fe", "2i", 0.1551, 0.0552, 0.7387], ["Fe", "2i", 0.2255, 0.402, 0.5641], ["Fe", "2i", 0.324, 0.7678, 0.3607], ["Fe", "2i", 0.4115, 0.1606, 0.1838], ["O", "1a", 0, 0, 0], ["O", "2i", 0.0809, 0.3748, 0.8282], ["O", "2i", 0.1752, 0.7235, 0.6535], ["O", "2i", 0.2567, 0.072, 0.4485], ["O", "2i", 0.3288, 0.447, 0.2904], ["O", "2i", 0.4409, 0.8397, 0.0965]], "relaxed_in": "r²SCAN+U (U = 2.5 eV on Fe)", "starting_structure": "a calculated one from the Materials Project"}, "values": {"electron_mass_mₑ": "over 50", "electron_masses_by_direction_mₑ": {"along a": "over 50", "at 4° from [01−1]": "over 50", "at 18° from [111]": "over 50"}, "electron_density_of_states_mass_mₑ": 21, "effective_density_of_conduction_states_at_300_K_per_cm3": 2.3e+21, "distance_to_the_next_conduction_band_of_its_spin_eV": 0.13, "hole_mass_mₑ": "over 50", "hole_masses_by_direction_mₑ": {"at 16° from [111]": "over 50", "at 19° from [1−10]": "over 50", "at 7° from [11−1]": "over 50"}, "hole_density_of_states_mass_mₑ": 27, "effective_density_of_valence_states_at_300_K_per_cm3": 3.5e+21, "distance_to_the_next_valence_band_of_its_spin_eV": 0.01}, "ground_state": {"method": "r²SCAN+U", "program": "dft", "energy_above_hull_meV_per_atom": 51, "magnetic_order": "antiferromagnetic"}, "notes_on_the_results": {"notes": ["Electrons: 56 mₑ along a, 210 at 4° from [01−1] and 510 at 18° from [111], with a harmonic mean of 120. Their density-of-states mass, with all bands and valleys, is 20.5 mₑ. At the edge's own wavevector, the next band of its spin lies 0.18 eV higher. Among the states within 0.1 eV of the edge, that vertical distance falls to about 0.13 eV.", "Holes: 94 mₑ at 16° from [111], 320 at 19° from [1−10] and 370 at 7° from [11−1], with a harmonic mean of 180. Their density-of-states mass, with all bands and valleys, is 26.9 mₑ. At the edge's own wavevector, the next band of its spin lies 0.07 eV lower. Among the states within 0.1 eV of the edge, that vertical distance falls to about 0.01 eV.", "The remaining notes are on the crystal's structure and ground state.", "Another structure of this formula, one from the Materials Project in space group P-1 too but with its atoms arranged differently, lies 9 meV per atom below the crystal.", "The lowest calculated mixture of competing phases rests on the fitted energy of Fe, with which that metal's compounds are usually off by 0.1 eV for each of its atoms, and seldom by over 0.3. Alloys and other metal-rich compounds of Fe are left out in r²SCAN+U, and one of them might lower the mixture."], "on_the_method": {"known_error": "We have no test on magnets or on bands as narrow as its electrons' and holes', whose masses depend strongly on the functional and the U, and whose real carriers often hop as small polarons."}}, "run_times": {"this_property": ["r²SCAN+U single point with band energies, 6 runs (42 atoms, 96 k-points, spin-polarised): from 64 s (bands at 40 k-points) to 2.8 min (bands at 160 k-points) on 16 vCPUs (AMD EPYC), summing to 13 min.", "BoltzTraP2, band interpolation and Boltzmann transport (42 atoms, 26 bands, 71 irreducible k-points): 7 s on 4 vCPUs (AMD EPYC).", "Together these used 3.5 vCPU-hours."]}}